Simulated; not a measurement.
{"formula": "C14H14ClNO4", "space_group": "Cc", "property": "electric field gradients and quadrupole couplings", "method": {"name": "r²SCAN+rVV10", "program": "dft", "known_error": "In our tests on 74 crystals, 83 quadrupole couplings of various elements lay typically 10% from the measured ones, and within 25% four times in five, though small ones can be far off."}, "notes": ["The gradients are for atoms at rest. Vzz is the tensor's principal value of largest size. A coupling is the size of eQVzz/h, for the isotope's tabulated quadrupole moment Q (Stone, IAEA, INDC(NDS)-0833, 2021). A site's number counts its element's sites in the structure's order.", "Our tests had no ²H, and no ¹⁴N in a molecule. Where water or a CH₃, NH₃ or NH₄ group turns, a measured coupling is an average, and can be far smaller.", "The remaining notes are on the crystal's structure and ground state.", "In a crystal of molecules, the gap in r²SCAN+rVV10 was typically 35 to 45% narrower than by G₀W₀ in our tests."], "caution": "Some of these results are doubtful; see the notes after them.", "structure": {"cell": {"a": 4.589, "b": 23.573, "c": 12.387, "beta": 91.56}, "sites": [["C", "4a", 0, 0.0157, 0], ["C", "4a", -0.0068, 0.222, 0.4667], ["C", "4a", 0.0556, 0.016, 0.8894], ["C", "4a", 0.0806, 0.2253, 0.5749], ["C", "4a", 0.1128, 0.3917, 0.1959], ["C", "4a", 0.1323, 0.0743, 0.2935], ["C", "4a", 0.163, 0.3535, 0.0083], ["C", "4a", 0.2714, 0.0198, 0.3333], ["C", "4a", 0.27, 0.1528, 0.1873], ["C", "4a", 0.2563, 0.4422, 0.517], ["C", "4a", 0.2452, 0.3513, 0.1173], ["C", "4a", 0.2817, 0.3169, 0.9336], ["C", "4a", 0.3613, 0.4453, 0.3411], ["C", "4a", 0.451, 0.3104, 0.1487], ["H", "4a", 0.024, 0.369, 0.2641], ["H", "4a", -0.0004, 0.3845, -0.0169], ["H", "4a", 0.0494, 0.0996, 0.3598], ["H", "4a", 0.0611, 0.4624, 0.5482], ["H", "4a", 0.0924, 0.2498, 0.4085], ["H", "4a", 0.2487, 0.2547, 0.602], ["H", "4a", 0.2144, 0.3193, 0.8493], ["H", "4a", 0.3612, -0.0024, 0.2643], ["H", "4a", 0.3221, 0.4068, 0.5692], ["H", "4a", 0.459, 0.1742, 0.1533], ["H", "4a", 0.4523, 0.0299, 0.3894], ["H", "4a", 0.4447, 0.4548, 0.1822], ["H", "4a", 0.4537, 0.4336, 0.7356], ["H", "4a", 0.4349, 0.0854, 0.6546], ["O", "4a", 0.0205, 0.1688, 0.1764], ["O", "4a", 0.1214, 0.0124, 0.5746], ["O", "4a", 0.1861, 0.4198, 0.4109], ["O", "4a", 0.3576, 0.1069, 0.2412], ["N", "4a", 0.3283, 0.4322, 0.2378], ["Cl", "4a", 0.0466, 0.1976, 0.7851]], "relaxed_in": "r²SCAN+rVV10", "starting_structure": "a measured one from the Crystallography Open Database"}, "values": {"sites": {"C1": {"Vzz_1e21_V_per_m2": 3.55, "asymmetry": 0.45}, "C2": {"Vzz_1e21_V_per_m2": 3.06, "asymmetry": 0.1}, "C3": {"Vzz_1e21_V_per_m2": 0.72, "asymmetry": 0.34}, "C4": {"Vzz_1e21_V_per_m2": 2.7, "asymmetry": 0.3}, "C5": {"Vzz_1e21_V_per_m2": 3.31, "asymmetry": 0.52}, "C6": {"Vzz_1e21_V_per_m2": 5.01, "asymmetry": 0.12}, "C7": {"Vzz_1e21_V_per_m2": 2.8, "asymmetry": 0.26}, "C8": {"Vzz_1e21_V_per_m2": -0.87, "asymmetry": 0.63}, "C9": {"Vzz_1e21_V_per_m2": -3.84, "asymmetry": 0.96}, "C10": {"Vzz_1e21_V_per_m2": 4.9, "asymmetry": 0.05}, "C11": {"Vzz_1e21_V_per_m2": 2.14, "asymmetry": 0.46}, "C12": {"Vzz_1e21_V_per_m2": 3.04, "asymmetry": 0.03}, "C13": {"Vzz_1e21_V_per_m2": -3.27, "asymmetry": 0.33}, "C14": {"Vzz_1e21_V_per_m2": -3.54, "asymmetry": 0.83}, "H1": {"Vzz_1e21_V_per_m2": 2.69, "asymmetry": 0.06, "isotope": "2H", "quadrupole_coupling_size_MHz": 0.186, "highest_NQR_line_MHz": 0.142}, "H2": {"Vzz_1e21_V_per_m2": 2.86, "asymmetry": 0.07, "isotope": "2H", "quadrupole_coupling_size_MHz": 0.197, "highest_NQR_line_MHz": 0.151}, "H3": {"Vzz_1e21_V_per_m2": 2.66, "asymmetry": 0.08, "isotope": "2H", "quadrupole_coupling_size_MHz": 0.184, "highest_NQR_line_MHz": 0.141}, "H4": {"Vzz_1e21_V_per_m2": 2.57, "asymmetry": 0.09, "isotope": "2H", "quadrupole_coupling_size_MHz": 0.178, "highest_NQR_line_MHz": 0.137}, "H5": {"Vzz_1e21_V_per_m2": 2.85, "asymmetry": 0.06, "isotope": "2H", "quadrupole_coupling_size_MHz": 0.197, "highest_NQR_line_MHz": 0.151}, "H6": {"Vzz_1e21_V_per_m2": 2.74, "asymmetry": 0.06, "isotope": "2H", "quadrupole_coupling_size_MHz": 0.19, "highest_NQR_line_MHz": 0.145}, "H7": {"Vzz_1e21_V_per_m2": 2.89, "asymmetry": 0.05, "isotope": "2H", "quadrupole_coupling_size_MHz": 0.2, "highest_NQR_line_MHz": 0.153}, "H8": {"Vzz_1e21_V_per_m2": 2.72, "asymmetry": 0.02, "isotope": "2H", "quadrupole_coupling_size_MHz": 0.188, "highest_NQR_line_MHz": 0.142}, "H9": {"Vzz_1e21_V_per_m2": 2.64, "asymmetry": 0.09, "isotope": "2H", "quadrupole_coupling_size_MHz": 0.183, "highest_NQR_line_MHz": 0.141}, "H10": {"Vzz_1e21_V_per_m2": 2.56, "asymmetry": 0.04, "isotope": "2H", "quadrupole_coupling_size_MHz": 0.177, "highest_NQR_line_MHz": 0.134}, "H11": {"Vzz_1e21_V_per_m2": 2.72, "asymmetry": 0.04, "isotope": "2H", "quadrupole_coupling_size_MHz": 0.188, "highest_NQR_line_MHz": 0.143}, "H12": {"Vzz_1e21_V_per_m2": 2.64, "asymmetry": 0.22, "isotope": "2H", "quadrupole_coupling_size_MHz": 0.183, "highest_NQR_line_MHz": 0.147}, "H13": {"Vzz_1e21_V_per_m2": 2.72, "asymmetry": 0.1, "isotope": "2H", "quadrupole_coupling_size_MHz": 0.188, "highest_NQR_line_MHz": 0.146}, "H14": {"Vzz_1e21_V_per_m2": 2.58, "asymmetry": 0.06, "isotope": "2H", "quadrupole_coupling_size_MHz": 0.178, "highest_NQR_line_MHz": 0.136}, "O1": {"Vzz_1e21_V_per_m2": -15.1, "asymmetry": 0.09, "isotope": "17O", "quadrupole_coupling_size_MHz": 9.35, "highest_NQR_line_MHz": 2.8}, "O2": {"Vzz_1e21_V_per_m2": -13.4, "asymmetry": 0.58, "isotope": "17O", "quadrupole_coupling_size_MHz": 8.29, "highest_NQR_line_MHz": 2.35}, "O3": {"Vzz_1e21_V_per_m2": 16.0, "asymmetry": 0.75, "isotope": "17O", "quadrupole_coupling_size_MHz": 9.88, "highest_NQR_line_MHz": 2.72}, "O4": {"Vzz_1e21_V_per_m2": 14.5, "asymmetry": 0.29, "isotope": "17O", "quadrupole_coupling_size_MHz": 8.96, "highest_NQR_line_MHz": 2.64}, "N": {"Vzz_1e21_V_per_m2": -7.48, "asymmetry": 0.47, "isotope": "14N", "quadrupole_coupling_size_MHz": 3.7, "highest_NQR_line_MHz": 3.21}, "Cl": {"Vzz_1e21_V_per_m2": 34.3, "asymmetry": 0.14, "Vzz_axis": "towards a neighbouring C", "isotope": "35Cl", "quadrupole_coupling_size_MHz": 67.8, "highest_NQR_line_MHz": 34.0}}}, "ground_state": {"method": "r²SCAN+rVV10", "program": "dft", "energy_above_hull_meV_per_atom": 254, "magnetic_order": "none"}, "notes_on_the_results": {"notes": ["Among the atoms of Cl, Vzz lies along 2 different directions.", "By Löwdin's projections, Cl's p orbital along the axis of Vzz holds 1.29 electrons, and the two across it 1.94 each on average. These counts move charge from anions to cations, so they compare only between sites with like neighbours, and to about 0.03 electron. In our tests such counts followed large changes of a gradient, but not always those of about 10%.", "Where the asymmetry is near 1, Vzz's sign and axis say little.", "The remaining notes are on the crystal's structure and ground state.", "The crystal's relaxation moved far from the starting structure.", "Its volume ends 6% smaller than in the measured structure from which it began. The calculation leaves out thermal and zero-point expansion."]}, "run_times": {"this_property": ["r²SCAN+rVV10 single point with electric field gradients (68 atoms, 81 k-points): 84 s on 16 vCPUs (Intel Xeon).", "r²SCAN+rVV10 single point (68 atoms, 81 k-points): 95 s on 16 vCPUs (Intel Xeon).", "Together these used 48 vCPU-minutes."]}}